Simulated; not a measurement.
{"formula": "Tl3HoSb2S6", "space_group": "C2/m", "property": "relaxed structure and formation energy", "method": {"name": "r²SCAN+rVV10", "program": "our DFT code"}, "notes": ["A learned potential took the relaxation's first steps, and DFT finished it. No distortion of lower symmetry was looked for, except any that an order of spins or orbitals brings, so the crystal may be unstable against one.", "The values with spin–orbit coupling rest on a further run, with no atom moved. All the others leave it out. In our tests on six compounds, our DFT code and VASP differed by 0.01 eV per atom on average in the coupling's effect on the formation energy.", "The hull is built from a list of measured and predicted phases of these elements, in the same method. Most of those were relaxed by a learned potential and then loosely by DFT, which in a few left the potential's cell as it was.", "A label such as Tl1 counts that element's sites, in the structure's order.", "Our list of phases has no other structure of this formula, so none was compared.", "Ho is calculated as trivalent, with its 4f electrons held in the core, so their moment and levels are left out. Its PAW file is pslibrary's, regenerated with an added f projector that was set by agreement with VASP.", "Holding 4f in the core leaves false steps in formation energy from one lanthanide to the next. The energy above the hull mostly cancels these steps. A frozen 4f shell overstates the lanthanides' contraction. In our r²SCAN tests against measured cells, insulators' volumes were typically 2% too large with Pr or Nd and 1 to 2% too small with Dy to Tm, against 0.5% too large with Y, La or Lu.", "Without spin–orbit coupling, a narrow gap in r²SCAN+rVV10 of a compound of Sb, Te, Hg or Tl can be too wide as well as too narrow.", "With spin–orbit coupling a gap in r²SCAN+rVV10 is usually too narrow, so it needn't be nearer the real one than the gap without.", "Its values with spin–orbit coupling are our DFT code's without it, plus the changes that VASP finds in r²SCAN, since our DFT code can't add it with our PAW files that hold 4f electrons in the core."], "structure": {"cell": {"a": 6.92, "b": 11.99, "c": 7.72, "beta": 107.37}, "sites": [["Tl", "2a", 0, 0, 0], ["Tl", "4g", 0, 0.3341, 0], ["Ho", "2d", 0, 0.5, 0.5], ["Sb", "4h", 0, 0.1666, 0.5], ["S", "4i", 0.2363, 0, 0.7016], ["S", "8j", 0.2326, 0.3348, 0.7028]], "relaxed_in": "r²SCAN+rVV10", "before_relaxation": {"source": "a calculated one from the Alexandria database", "space_group": "C2/m", "cell": {"a": 7.012, "b": 12.147, "c": 7.792, "beta": 107.46}, "sites": [["Tl", "2a", 0, 0, 0], ["Tl", "4g", 0, 0.3335, 0], ["Ho", "2d", 0, 0.5, 0.5], ["Sb", "4h", 0, 0.1665, 0.5], ["S", "4i", 0.2361, 0, 0.6996], ["S", "8j", 0.2321, 0.3349, 0.7006]]}}, "values": {"formation_energy_eV_per_atom": -0.834, "energy_above_hull_meV_per_atom": 26, "band_gap_eV": 1.03, "gap_is_direct": false, "least_direct_gap_eV": 1.07, "density_g_per_cm3": 6.59, "volume_Å3_per_atom": 25.47, "magnetic_order_without_4f_moments": "none", "formation_energy_with_spin_orbit_eV_per_atom": -0.799, "band_gap_with_spin_orbit_eV": 0.9, "least_direct_gap_with_spin_orbit_eV": 0.95, "dimensions_of_bonding": 3, "is_polar": false, "nearest_neighbours_Å": {"Ho–S": 2.73, "Sb–S": 2.75, "Tl–S": 3.17}, "neighbours": {"Tl1": "6 S (4 at 3.17 and 2 at 3.20 Å) [TlS₆ octahedron, angles 77 to 103°]", "Tl2": "6 S (2 at 3.17, 2 at 3.18 and 2 at 3.20 Å) [TlS₆ octahedron, angles 77 to 103°]", "Ho": "6 S at 2.73 Å [HoS₆ octahedron, angles 87 to 93°]", "Sb": "6 S (2 at 2.75 and 4 at 2.76 Å) [SbS₆ octahedron, angles 86 to 94°]", "S1": "1 Ho at 2.73 Å, 2 Sb at 2.75 Å and 3 Tl (2 at 3.18 and 1 at 3.20 Å)", "S2": "1 Ho at 2.73 Å, 2 Sb at 2.76 Å and 3 Tl (2 at 3.17 and 1 at 3.20 Å)"}, "shortest_distances_of_other_pairs_Å": {"Tl–Tl": 3.98, "Sb–Sb": 3.99, "Ho–Sb": 4.0}, "lowest_mixture_of_other_formulas": [{"formula": "TlSbS2", "space_group": "P-1", "share_of_atoms": 0.667, "formation_energy_eV_per_atom": -0.419}, {"formula": "TlHoS2", "space_group": "R-3m", "share_of_atoms": 0.333, "formation_energy_eV_per_atom": -1.741, "structure_is_from": "the Materials Project"}], "energy_above_that_mixture_meV_per_atom": 26}, "notes_on_the_results": {"notes": ["Through its 6 S, each Tl shares edges with 6 Tl, 2 Ho and 4 Sb, and corners with 2 Ho and 4 Sb. Through its 6 S, Ho shares edges with 6 Tl and 6 Sb, and corners with 6 Tl. Through its 6 S, Sb shares edges with 6 Tl, 3 Ho and 3 Sb, and corners with 6 Tl.", "The formation energy is relative to hcp Tl, hcp Ho (taken without spin, though weak 5d moments would lower that metal by about 20 meV per atom in r²SCAN with 4f frozen), rhombohedral Sb and orthorhombic S₈.", "No moments survive from a start with parallel spins.", "The band gap is indirect, from a point near k = (0, 0.67, 0) to the zone-boundary point k = (0, 1, 0). At their nearest, the two edges' k-points lie 0.17 Å⁻¹ apart. The least direct gap lies at the zone-boundary point k = (0, 1, 0). Here k is in the reciprocal axes of the conventional cell.", "In VASP's r²SCAN, the gap with spin–orbit coupling is 0.95 eV, against 1.07 eV without it. Its band edges weren't searched for again with spin–orbit coupling, so its gap with that may be too wide."], "on_the_method": {"known_error": "On compounds with a large volume per atom in our tests, it missed measured formation enthalpies by 0.06 eV per atom and volumes by 1.7% on average. Its competing phases and elements may have used any of our builds. Put on one zero, their energies agreed within 0.13 meV per atom in nine of ten, but about one magnetic run in fifty ended in another state."}}, "run_times": {"relaxation_and_ground_state": ["The learned potential PET-OMat, first guess at the structure, which DFT may not use (12 atoms): 9 s on 4 vCPUs (Intel Xeon).", "Our DFT code, r²SCAN+rVV10 single point (12 atoms, 40 k-points, spin-polarised): 30 s on 4 vCPUs (Intel Xeon).", "Our DFT code, r²SCAN+rVV10 relaxation, 2 runs (12 atoms): 13 s (40 k-points, 6 steps) and 15 s (160 k-points, 4 steps) on 16 vCPUs (Intel Xeon).", "Our DFT code, r²SCAN+rVV10 single point with band energies, 2 runs (12 atoms, 40 k-points): 11 s (bands at 77 k-points) and 11 s (bands at 55 k-points) on 16 vCPUs (Intel Xeon).", "Our DFT code, r²SCAN+rVV10 single point with band energies (12 atoms, 40 k-points, bands at 17 k-points): 15 s on 4 vCPUs (Intel Xeon)."]}}